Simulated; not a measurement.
{"film": "amorphous InGaZnO₄ of low density (5.53 g/cm³)", "defect": "an oxygen vacancy", "method": "Plane-wave PAW DFT in VASP 6.6.1, with the potentials In_d, Ga_d_GW, Zn, O and H, at 450 eV, in a periodic amorphous cell of about 72 metal atoms, made self-consistent at the one k-point (¼, ¼, ¼). Each run begins with a rough one in PBEsol, which in a charged cell gives a BRMIX warning, as it starts from neutral atoms. Every run is a single point at a structure that r²SCAN relaxed in our DFT code, in a cell that a learned potential had quenched. A defect's structure is a minimum from a search about one site. It needn't be the lowest there, nor its charge the stable one. The cell has one defect for about 100 O, and a uniform background cancels any charge. Its O are matched to the perfect film's by the least movement, which also names any vacant site, and a distance from the defect is from the nearest of that site and its H. The O K edge is the absorption of X-rays by one O's 1s electron, in the dipole approximation, as the mean of three polarisations. The cell is made self-consistent, without spin, with a whole 1s electron or half of one taken from that O and from the cell, in the meta-GGA r²SCAN or LAK. With that density held, the empty levels are found at four special k-points. A line's energy is its level, plus the cost in total energy of the whole hole in the same functional, plus one constant for each method, which puts crystalline ZnO's highest peak at 537.6 eV, the median of seven published spectra, which span 1.1 eV. Lines are Gaussians, 1 eV wide at half height, and there are no vibrations or excitations of a second electron. Everything is for 528 to 548 eV. The edge is where the cross-section first reaches 0.25 Mb, the mean energy is weighted by it, and a peak is a maximum that stands out by 3% of the highest. An initial-state shift is the depth of r²SCAN's 1s level with no hole, less the mean in the perfect cell. For that, the levels of the half of the atoms that lie furthest from the defect are aligned with the perfect cell's. The O is the hydroxyl's, or at a vacancy the one within 4 Å whose level the vacancy changes most, up or down. It's compared with the O at the same site of the perfect film. A film's spectrum would be the mean over all its O. In, Ga and Zn count as bonded to O within 2.65, 2.35 and 2.5 Å, and to H within 2.45, 2.2 and 2.25, and H to O within 1.3.", "film's_making": "The film is modelled by 8 cubic, periodic and stoichiometric cells of 168 atoms, with no surface and no hydrogen of their own. A learned potential cooled each from a melt, at 10 K/ps from 1,900 to 700 K, in a swollen box that it then released, which left it less dense, with wider voids. r²SCAN relaxed the cells to zero pressure, though a cube keeps a shear stress of about 1 GPa, and aged them: it put a vacancy (neutral, and +2) or a proton at each O, or a hydride beside each metal atom, relaxed, undid that and relaxed again, and kept any form that was over 0.04 eV lower with no O–O or metal–metal bond. A wider search can still find lower ones. A sputtered or ALD film isn't made so, and its structure may differ.", "known_errors": "At three sites in r²SCAN with a whole hole, a 3×3×3 mesh in place of the four k-points changed the cross-section by 1% on average, and moved the edge and peaks by at most 0.1 eV, though a faint peak can come or go. No larger cell was tried, and no second code has repeated a spectrum.", "lab_check": "Six measured peaks of crystalline β-Ga₂O₃, In₂O₃ and Mg(OH)₂ were compared with our nearest ones. On the scale that we had fixed beforehand, from the highest peaks of ZnO and MgO, r²SCAN's with a whole hole were 1.0 eV off on average, or 30% of the peaks' spacing, which misses our bar of 15%. That matched different peaks of MgO, so after seeing the spectra we set the scale here on ZnO alone. On it the miss is 0.5 eV (15%) with a whole hole in either functional, which is no fresh test. Half a hole does as well on the oxides, but gives no separate first peak in the hydroxide. The heights weren't checked, and we found no measured spectrum of a film like these or of a defect.", "series": "O K edges: oxygen vacancies in amorphous InGaZnO₄ of low density (5.53 g/cm³)", "cell": {"name": "cell 4, site 130", "atoms_with_no_defect": "In24 Ga24 Zn24 O96", "side_Å": 13.16, "film's_density_g/cm³": 5.53}, "charge": "0", "metals_about_the_vacant_site_in_the_perfect_film": "In2GaZn", "atoms_within_4_Å_of_the_defect_or_described_below,_by_their_numbers_in_this_cell,_xyz_in_Å": "the vacant site: 0.00 0.00 0.00; Ga 30: -0.61 1.08 -0.63; Zn 70: 0.36 -1.24 -1.02; O 142: -1.13 1.91 1.00; In 19: 2.19 1.14 -0.36; O 73: -0.59 -1.57 2.19; O 122: 0.72 2.35 -1.26; O 117: 2.24 -0.62 -1.58; In 4: -1.86 0.27 2.19; O 152: 1.84 1.57 1.71; O 150: -1.96 1.18 -1.95; O 136: 1.39 -2.67 0.18; Ga 39: 1.09 -2.17 2.00; O 79: -3.32 0.09 0.62; O 133: -0.47 -2.42 -2.34; Zn 55: 0.29 2.40 2.46; O 106: -0.49 0.95 3.63; O 82: 3.78 0.05 0.77", "O": "atom 150", "is": "the most changed O within 4 Å", "neighbours_(and_how_many_O_each_metal_has)": "Ga at 1.82 Å (4 O), Ga at 1.89 Å (3 O), In at 2.06 Å (5 O)", "from_the_defect_Å": 3.01, "in_the_perfect_film": "Ga at 1.83 Å (4 O), Ga at 1.83 Å (4 O), In at 2.08 Å (5 O)", "moved_from_there_Å": 0.06, "initial-state_shift_in_r²SCAN_eV": 0.46, "of_which_the_change_from_the_perfect_film_eV": -0.39, "absorption_in_the_perfect_film": {"cross-section_in_Mb_at_every_0.5_eV_from_528_eV": {"r²SCAN, whole hole": "0.00 0.00 0.00 0.00 0.00 0.00 0.00 0.00 0.02 0.07 0.22 0.53 0.94 1.12 1.11 1.17 1.07 0.98 0.96 0.92 0.90 0.87 0.75 0.61 0.56 0.49 0.39 0.37 0.38 0.39 0.37 0.33 0.29 0.29 0.31 0.33 0.31 0.30 0.32 0.32 0.30", "r²SCAN, half a hole": "0.00 0.00 0.00 0.00 0.00 0.00 0.00 0.01 0.04 0.10 0.20 0.37 0.57 0.77 1.06 1.25 1.14 1.00 0.99 1.10 1.22 1.18 1.03 0.93 0.86 0.69 0.60 0.57 0.53 0.49 0.44 0.39 0.36 0.37 0.39 0.38 0.36 0.37 0.38 0.35 0.33", "LAK, whole hole": "0.00 0.00 0.00 0.00 0.00 0.00 0.00 0.00 0.02 0.09 0.28 0.65 1.01 1.06 1.02 1.10 1.05 0.97 0.92 0.88 0.84 0.81 0.71 0.58 0.53 0.45 0.38 0.38 0.39 0.39 0.35 0.32 0.29 0.29 0.31 0.33 0.31 0.30 0.31 0.30 0.29"}, "peaks_in_eV_(and_Mb)": {"r²SCAN, whole hole": "535.5 (1.17)", "r²SCAN, half a hole": "535.5 (1.25), 538.1 (1.22)", "LAK, whole hole": "534.3 (1.07), 535.6 (1.10), 545.4 (0.33)"}, "edge_eV": {"r²SCAN, whole hole": 533.07, "r²SCAN, half a hole": 533.18, "LAK, whole hole": 532.94}, "mean_energy_eV": {"r²SCAN, whole hole": 538.66, "r²SCAN, half a hole": 539.13, "LAK, whole hole": 538.59}}, "absorption_with_the_defect": {"cross-section_in_Mb_at_every_0.5_eV_from_528_eV": {"r²SCAN, whole hole": "0.00 0.00 0.00 0.00 0.00 0.00 0.01 0.06 0.15 0.26 0.38 0.55 0.78 0.95 1.02 0.99 0.96 0.97 0.97 0.91 0.90 0.87 0.77 0.69 0.56 0.43 0.36 0.36 0.37 0.39 0.40 0.37 0.34 0.32 0.31 0.31 0.31 0.34 0.34 0.33 0.32", "r²SCAN, half a hole": "0.00 0.00 0.00 0.00 0.00 0.01 0.04 0.09 0.16 0.26 0.38 0.50 0.61 0.79 0.92 0.94 0.98 1.01 1.06 1.13 1.18 1.11 1.04 0.98 0.81 0.64 0.56 0.52 0.50 0.50 0.47 0.44 0.41 0.38 0.37 0.36 0.38 0.39 0.38 0.38 0.34", "LAK, whole hole": "0.00 0.00 0.00 0.00 0.00 0.00 0.02 0.08 0.19 0.29 0.38 0.56 0.78 0.95 1.00 0.97 0.92 0.92 0.94 0.87 0.84 0.81 0.74 0.64 0.51 0.41 0.37 0.37 0.37 0.38 0.38 0.36 0.33 0.31 0.31 0.32 0.32 0.32 0.31 0.31 0.31"}, "peaks_in_eV_(and_Mb)": {"r²SCAN, whole hole": "535.0 (1.02), 542.9 (0.40)", "r²SCAN, half a hole": "537.9 (1.18)", "LAK, whole hole": "535.0 (1.00)"}, "edge_eV": {"r²SCAN, whole hole": 532.44, "r²SCAN, half a hole": 532.43, "LAK, whole hole": 532.29}, "mean_energy_eV": {"r²SCAN, whole hole": 538.66, "r²SCAN, half a hole": 539.02, "LAK, whole hole": 538.59}}, "change_from_the_perfect_film_eV": {"edge": {"r²SCAN, whole hole": -0.63, "r²SCAN, half a hole": -0.75, "LAK, whole hole": -0.65}, "mean energy": {"r²SCAN, whole hole": 0.0, "r²SCAN, half a hole": -0.11, "LAK, whole hole": 0.01}}, "run_times": ["r²SCAN ground state, with core levels and field gradients, in VASP, 2 runs (167 to 168 atoms): 605 to 620 s each on 16 vCPUs (AMD EPYC).", "r²SCAN single point with a core hole, and its absorption at that density, in VASP, 2 runs (167 to 168 atoms): 1,775 to 2,625 s each on 16 vCPUs (Intel Xeon).", "r²SCAN single point with half a core hole, and its absorption at that density, in VASP, 2 runs (167 to 168 atoms): 2,200 to 2,351 s each on 16 vCPUs (AMD EPYC, Intel Xeon).", "LAK single point with a core hole, and its absorption at that density, in VASP, 2 runs (167 to 168 atoms): 2,078 to 2,976 s each on 16 vCPUs (AMD EPYC, Intel Xeon).", "LAK ground state, with core levels and field gradients, in VASP, 2 runs (167 to 168 atoms): 904 to 907 s each on 16 vCPUs (AMD EPYC, Intel Xeon)."]}